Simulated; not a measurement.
{"formula": "CsKCa2Bi2", "space_group": "P4mm", "property": "electric field gradients and quadrupole couplings", "method": {"name": "r²SCAN+rVV10", "program": "dft", "known_error": "In our tests on 74 crystals, 83 quadrupole couplings of various elements lay typically 10% from the measured ones, and within 25% four times in five, though small ones can be far off."}, "notes": ["The gradients are for atoms at rest. Vzz is the tensor's principal value of largest size. A coupling is the size of eQVzz/h, for the isotope's tabulated quadrupole moment Q (Stone, IAEA, INDC(NDS)-0833, 2021, and for Bi arXiv:2503.19488). A site's number counts its element's sites in the structure's order. The gradients are calculated with harder PAW data than usual, which can change the gradients at elements other than Bi by about a tenth.", "Spin–orbit coupling is left out, which can move the gradients at and beside Bi. In our tests it moved some heavy elements' by next to nothing, and Bi's in Bi₂Se₃ by over half.", "The remaining notes are on the crystal's structure and ground state.", "Without spin–orbit coupling, the gap in r²SCAN+rVV10 of a compound of Pb, Bi or Po can be far wider than the real one, as it is in PbTe and Bi₂Te₃.", "With spin–orbit coupling a gap in r²SCAN+rVV10 is usually too narrow, so it needn't be nearer the real one than the gap without."], "values": {"sites": {"Cs": {"Vzz_1e21_V_per_m2": 0.36, "asymmetry": 0.0, "isotope": "133Cs", "quadrupole_coupling_size_MHz": 0.03, "highest_NQR_line_MHz": 0.006}, "K": {"Vzz_1e21_V_per_m2": -0.18, "asymmetry": 0.0, "isotope": "39K", "quadrupole_coupling_size_MHz": 0.262, "highest_NQR_line_MHz": 0.131}, "Ca": {"Vzz_1e21_V_per_m2": 1.44, "asymmetry": 0.09, "isotope": "43Ca", "quadrupole_coupling_size_MHz": 1.42, "highest_NQR_line_MHz": 0.305}, "Bi1": {"Vzz_1e21_V_per_m2": 2.79, "asymmetry": 0.0, "Vzz_axis": "along c", "isotope": "209Bi", "quadrupole_coupling_size_MHz": 28.4, "highest_NQR_line_MHz": 4.74}, "Bi2": {"Vzz_1e21_V_per_m2": 16.1, "asymmetry": 0.0, "Vzz_axis": "along c", "isotope": "209Bi", "quadrupole_coupling_size_MHz": 164, "highest_NQR_line_MHz": 27.3}}}, "structure": {"cell": {"a": 5.433, "c": 8.64}, "sites": [["Cs", "1a", 0, 0, 0], ["K", "1b", 0.5, 0.5, 0.2733], ["Ca", "2c", 0.5, 0, 0.6343], ["Bi", "1a", 0, 0, 0.4368], ["Bi", "1b", 0.5, 0.5, 0.8346]], "relaxed_in": "r²SCAN+rVV10", "starting_structure": "a calculated one from the Open Quantum Materials Database"}, "ground_state": {"method": "r²SCAN+rVV10", "program": "dft", "energy_above_hull_meV_per_atom": 14, "magnetic_order": "none"}, "notes_on_the_results": {"notes": ["By Löwdin's projections, Bi1's p orbital along the axis of Vzz holds 1.40 electrons, and the two across it 1.47 each on average; Bi2's p orbital along the axis of Vzz holds 1.42 electrons, and the two across it 1.41 each on average. These counts move charge from anions to cations, so they compare only between sites with like neighbours, and to about 0.03 electron. In our tests an imbalance of under 0.2 electron followed the gradient poorly."]}, "run_times": {"this_property": ["r²SCAN+rVV10 single point with electric field gradients (6 atoms, 150 k-points, 800 eV cutoff): 57 s on 4 vCPUs (Intel Xeon).", "r²SCAN+rVV10 single point (6 atoms, 150 k-points): 21 s on 4 vCPUs (Intel Xeon).", "Together these used 5.2 vCPU-minutes."]}}